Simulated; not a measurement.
{"formula": "Ba2RhZn2", "space_group": "C2/m", "property": "electric field gradients and quadrupole couplings", "method": {"name": "r²SCAN", "program": "dft", "known_error": "In our tests on 74 crystals, 83 quadrupole couplings of various elements lay typically 10% from the measured ones, and within 25% four times in five, though small ones can be far off."}, "notes": ["The gradients are for atoms at rest. Vzz is the tensor's principal value of largest size. A coupling is the size of eQVzz/h, for the isotope's tabulated quadrupole moment Q (Stone, IAEA, INDC(NDS)-0833, 2021). A site's number counts its element's sites in the structure's order."], "caution": "Some of these results are doubtful; see the notes after them.", "structure": {"cell": {"a": 12.24, "b": 4.309, "c": 12.25, "beta": 113.42}, "sites": [["Ba", "4i", 0.0898, 0, 0.3849], ["Ba", "4i", 0.2977, 0, 0.8718], ["Rh", "4i", 0.4303, 0, 0.187], ["Zn", "4i", 0.0345, 0, 0.9052], ["Zn", "4i", 0.3712, 0, 0.3577]], "relaxed_in": "r²SCAN", "starting_structure": "a calculated one from the Alexandria database"}, "values": {"sites": {"Ba1": {"Vzz_1e21_V_per_m2": -4.7, "asymmetry": 0.51, "isotope": "137Ba", "quadrupole_coupling_size_MHz": 26.8, "highest_NQR_line_MHz": 14.0}, "Ba2": {"Vzz_1e21_V_per_m2": -8.97, "asymmetry": 0.18, "isotope": "137Ba", "quadrupole_coupling_size_MHz": 51.2, "highest_NQR_line_MHz": 25.7}, "Rh": {"Vzz_1e21_V_per_m2": 4.85, "asymmetry": 0.49}, "Zn1": {"Vzz_1e21_V_per_m2": 7.51, "asymmetry": 0.25, "Vzz_axis": "at 90° to its shortest bond (to Rh)", "isotope": "67Zn", "quadrupole_coupling_size_MHz": 22.2, "highest_NQR_line_MHz": 6.57}, "Zn2": {"Vzz_1e21_V_per_m2": -7.3, "asymmetry": 0.18, "Vzz_axis": "towards a neighbouring Rh", "isotope": "67Zn", "quadrupole_coupling_size_MHz": 21.5, "highest_NQR_line_MHz": 6.41}}}, "ground_state": {"method": "r²SCAN", "program": "dft", "energy_above_hull_meV_per_atom": 50, "magnetic_order": "none"}, "notes_on_the_results": {"notes": ["At Ba1, Ba2 and Rh, a coarser mesh of k-points may change the gradient by up to a quarter, or by 0.04 × 10²¹ V/m² where it is small."]}, "run_times": {"this_property": ["r²SCAN single point with electric field gradients, 2 runs (10 atoms): 22 s (675 k-points) and 54 s (1,458 k-points) on 16 vCPUs (AMD EPYC)."]}}